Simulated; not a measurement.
{"formula": "Mn2NiAuN", "space_group": "P4/mmm", "property": "optical response and colour of a metal", "method": {"name": "r²SCAN", "program": "dft", "known_error": "In our tests on 21 metals, its reflectance near 633 nm missed the measured one by 4 percentage points in the median, but by 19 to 28 in copper, TiN and AuAl₂, and in an earlier test by 38 in VN."}, "notes": ["The spectrum is that of independent particles, without local fields or spin–orbit coupling. The free electrons' damping isn't calculated, but taken as 0.1 eV. The transitions between bands are smeared by 0.1 eV, and their lifetimes, which would smooth peaks and dips, are left out.", "A reflectance is a flat surface's at normal incidence, and the colour is that of its mirror reflection in daylight. They and ε are means over polarisations. The film is free-standing and has that mean ε, and the sunlight is AM1.5G. The sphere is far smaller than the wavelength, and a value for a range is a mean over photon energy. The dip is the lowest clear local minimum from 390 to 750 nm, and its place is only rough.", "r²SCAN puts the filled d bands of Au too high, so any transitions from them begin too low, in a true metal by some tenths of an eV. These are the figures of the magnetic order that is given, and can change much with that order. The plasma energy and colour can be far off if the moments are false.", "The lowest plasmon is taken as the first energy at which ε₁ rises through zero with an ε₂ under 2, or under 5 if that zero is sharp. The strongest peak of energy loss can lie far higher. Over 8 eV ε₁ often grazes zero, so the plasmon can be many eV wide, and another zero could have counted. Its energy hasn't been tested against measurement.", "The remaining notes are on the crystal's structure and ground state.", "r²SCAN can give a metal moments that are too large, or that the real one lacks, and can choose the wrong order.", "r²SCAN's large moments on Mn made several metals' volumes over 5% too large in our tests."], "structure": {"cell": {"a": 4.02, "c": 3.826}, "sites": [["Mn", "2e", 0, 0.5, 0.5], ["Ni", "1a", 0, 0, 0], ["Au", "1c", 0.5, 0.5, 0], ["N", "1b", 0, 0, 0.5]], "relaxed_in": "r²SCAN", "starting_structure": "a calculated one from the Open Quantum Materials Database"}, "values": {"unscreened_plasma_energy_of_free_electrons_eV": 3.31, "least_unscreened_plasma_energy_over_polarisations_eV": 2.12, "polarisation_of_plasmon_and_onset": "across c", "lowest_plasmon_eV": 11.09, "interband_onset_eV": null, "reflectance_percent": {"450 nm": 45, "550 nm": 52, "633 nm": 46, "650 nm": 46}, "permittivity_at_633_nm": {"ε1": 5.1, "ε2": 16}, "dip_in_reflectance": {"wavelength_nm": 620, "reflectance_percent": 46}, "interband_ε2": {"0.5 eV": 34, "0.75 eV": 27, "1 eV": 19, "1.25 eV": 20, "1.5 eV": 23, "2 eV": 16, "3 eV": 12, "5 eV": 7.5}, "colour_CIELAB": {"L*": 76, "a*": -6, "b*": 4, "C*": 7}, "sunlight_absorbed_by_an_opaque_piece_percent": 48, "daylight_through_a_10_nm_film_percent": 24, "width_of_hyperbolic_range_eV": 0.0, "absorption_of_a_small_sphere_in_water_um2_per_um3": {"400 to 700 nm": 16, "700 to 1350 nm": 6.3}, "mean_interband_ε2_from_800_to_2500_nm": 23}, "ground_state": {"method": "r²SCAN", "program": "dft", "energy_above_hull_meV_per_atom": 0, "magnetic_order": "antiferromagnetic"}, "notes_on_the_results": {"notes": ["The free electrons' plasma energy is 3.31 eV (3.8 across c and 2.1 along c). The plasmon is given for light polarised across c, where the crystal conducts best. That polarisation's ε₁ first rises through zero at 1.09 eV, but with an ε₂ of 19 that is too damped to count as a plasmon. The lowest zero that is sharp, or has little loss, is the plasmon at 11.09 eV.", "For light polarised across c, the ε₂ of the transitions between bands is already over 1 at 0.3 eV, the lowest energy that is looked at, so no onset is given. A clear window, in which it stays under 1 just above the plasmon, is looked for only where the plasmon lies under 5 eV.", "At 633 nm, depending on the polarisation, it reflects 43% across c and 51% along c, a contrast of 7 points by the unrounded values.", "The absorption of a small sphere of it in water has no strong, clear peak between 0.5 and 5 eV, but rises to 68 μm² per μm³ by 5 eV. The sphere's plasmon needs ε₁ near −3.5 and a small ε₂.", "From 0.46 eV to 1.09 eV, ε₁ is negative for one polarisation and positive for another, and that is the widest of several such stretches. But to count as hyperbolic it has to be larger in size than ε₂ in both, and no such range is 0.05 eV wide. Within that stretch it comes nearest at 0.64 eV, where ε is −32 + 35i across c and 22 + 31i along c."]}, "run_times": {"this_property": ["r²SCAN single point with independent-particle optics (10 atoms, 720 k-points, 180-point k-mesh for the optics, 144 bands, k·p interpolation between the k-points, spin-polarised): 3.1 min on 4 vCPUs (AMD EPYC)."]}}